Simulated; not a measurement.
{"formula": "Y4ZnS3", "space_group": "I4/mmm", "property": "phonon-limited electrical resistivity", "method": {"name": "Harmonic phonons and their coupling to the electrons by linear response in r²SCAN, without spin–orbit coupling, and then the Boltzmann equation, whose result our own script scales to the converged plasma energy", "program": "dft", "known_error": "In our tests it gave 0.35 to 1.6 times the measured resistivities of 37 compounds, and typically 0.85 times."}, "notes": ["The mesh of phonons stands for a supercell 11 Å wide. The electrons' smearing of 0.4 eV, with which the phonons were calculated, can hide a weak charge-density wave. For the sums over the Fermi surface, the phonons and their coupling were interpolated onto a much denser mesh.", "The resistivity that is given without an axis is the inverse of the conductivity's mean over directions, the mean free path is a mean too, and the plasma energy a root mean square.", "In our tests on 20 superconductors, λ in r²SCAN was typically 1.5 times the value inferred from experiment."], "structure": {"cell": {"a": 5.617, "c": 11.207}, "sites": [["Y", "4c", 0, 0.5, 0], ["Y", "4e", 0, 0, 0.2531], ["Zn", "2a", 0, 0, 0], ["S", "2b", 0, 0, 0.5], ["S", "4d", 0, 0.5, 0.25]], "relaxed_in": "r²SCAN", "starting_structure": "a calculated one from the Alexandria database"}, "values": {"resistivity_300K_microohm_cm": 36, "resistivity_by_axis_300K_microohm_cm": {"a": 39, "c": 31}, "resistivity_rise_300K_percent_per_K": 0.37, "resistivity_77K_microohm_cm": 4.8, "resistivity_of_8nm_wire_along_best_of_three_axes_300K_microohm_cm": 53, "current_weighted_mean_free_path_300K_nm": 12, "drude_lifetime_300K_fs": 21, "electronic_thermal_conductivity_by_wiedemann_franz_300K_W_per_m_K": 20, "plasma_energy_eV": 2.5, "plasma_energy_by_axis_eV": {"a": 2.4, "c": 2.7}, "root_mean_square_fermi_speed_1e6_m_per_s": 0.43, "states_of_both_spins_at_fermi_level_per_eV_per_atom": 0.29, "electron_phonon_coupling_lambda": 0.18, "transport_electron_phonon_coupling": 0.2, "phonon_energy_below_which_half_of_the_transport_coupling_lies_meV": 19, "phonon_energy_below_which_half_of_the_resistivity_at_77K_lies_meV": 16}, "ground_state": {"method": "r²SCAN", "program": "dft", "energy_above_hull_meV_per_atom": 11, "magnetic_order": "none"}, "notes_on_the_results": {"notes": ["In μΩ cm, the resistivity is 1207 times the transport coupling, λ_tr, over the square of the plasma energy in eV, times 0.94 for how fully 300 K excites the phonons, and times 1.01 for the rest: the current favours the states that scatter least, and the bands change within kT of the Fermi level. The rise with temperature and the value at 77 K are by Ziman's formula, which at 77 K lay 10 to 80% above the full Boltzmann equation in our tests.", "The wire is a square one along c, the best of three directions at right angles, whose walls scatter every electron diffusely. Wires in other directions may differ: in our two tests on cubic metals, they gave up to 7% more in NiAl, and about twice as much in ReO₃.", "The mean free path isn't scaled to the converged plasma energy, and its convergence with the mesh for the Fermi surface wasn't checked. With an eighth of the points on the mesh for the Fermi surface, the resistivity comes out 3% lower, and changes by up to 4% along single directions, and the wire's differs by 1%. The density of states on the mesh for the Fermi surface is 4% below the converged one, so λ is probably about as much too low. The figure that is given for the states at the Fermi level is the converged one, and not the mesh's. There were 2 runs, in which the phonons' mesh, the k-points and the Fermi surface's mesh stood for supercells of the following widths. At 11, 34 and 90 Å, the Fermi surface wasn't well resolved, and λ was 0.18. The run at 11, 34 and 134 Å gave this result. The phonons' own mesh wasn't refined. The phonons were calculated directly at none of the wavevectors that would double the primitive cell, so an instability there could be missed."]}, "run_times": {"this_property": ["r²SCAN single point, 2 runs (8 atoms): 4 s (75 k-points) and 7 s (600 k-points) on 4 vCPUs.", "r²SCAN relaxation (8 atoms, 245 k-points, 2 steps): 12 s on 4 vCPUs (Intel Xeon Platinum 8488C).", "r²SCAN DFPT electron–phonon coupling with its ground state, Boltzmann resistivity and Eliashberg equations, 2 runs (8 atoms, 243 k-points, 9-point q-mesh): 46 min (4,608-point fine k- and q-mesh) and 46 min (15,552-point fine k- and q-mesh) on 60 vCPUs (Intel Xeon).", "Together these used 92 vCPU-hours."]}}